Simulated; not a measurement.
{"material": "amorphous Hf₅₇Ti₂₄Al₁₁Si₈ oxide", "nominal_atomic_percent": {"Al": 3.74, "Hf": 19.35, "O": 66.04, "Si": 2.72, "Ti": 8.15}, "how_its_cells_were_made": "The learned potential PET-MAD-S 1.6 cooled 6 melts of about 100 atoms (starting temperature 4000 to 4500 K) at 89 to 99 K/ps, with its pressure corrected to DFT's, to 45% of their starting temperature, and then to 300 K in a few ps. VASP, in r²SCAN+rVV10 without spin, then relaxed each glass's atoms and volume at 0 K. Springs kept the hot anions from pairing. So fast a quench leaves more disorder than a real glass has, and the composition may really crystallise or unmix.", "cell": "Number 6 of 6. One cell's values scatter about the glass's.", "atoms_in_the_cell": {"Al": 4, "Hf": 19, "O": 66, "Si": 3, "Ti": 8}, "structure": {"method": "A learned potential's quench, last relaxed in r²SCAN+rVV10 by our DFT code.", "cubic_cell_side_angstrom": 10.583, "positions_angstrom": {"Al": [[5.19, 4.97, 5.17], [4.6, 8.7, 1.96], [10.53, 2.27, 3.22], [0.99, 3.45, 1.07]], "Hf": [[9.4, 7.84, 7.1], [8.02, 6.45, 9.94], [7.0, 10.33, 0.49], [1.93, 7.47, 8.04], [1.74, 8.74, 3.02], [5.32, 8.04, 9.16], [10.09, 9.95, 9.08], [6.32, 5.59, 2.52], [3.31, 1.4, 3.24], [7.18, 4.39, 7.73], [7.94, 3.08, 1.17], [6.81, 10.17, 6.68], [2.51, 9.61, 0.12], [3.18, 5.89, 2.34], [2.66, 3.34, 6.45], [10.22, 4.65, 8.32], [1.28, 2.12, 8.97], [9.26, 1.59, 6.5], [4.57, 8.12, 5.41]], "O": [[1.12, 5.91, 9.2], [5.0, 0.56, 7.25], [8.41, 4.24, 9.39], [8.57, 6.07, 7.84], [7.06, 4.93, 0.81], [2.77, 7.12, 6.18], [10.08, 0.63, 3.17], [1.14, 8.27, 9.9], [1.28, 0.25, 9.67], [4.25, 4.63, 6.59], [6.17, 5.99, 8.78], [3.76, 8.25, 3.55], [4.3, 2.45, 1.83], [2.25, 2.45, 0.24], [8.26, 9.4, 3.12], [8.74, 9.93, 7.4], [5.62, 3.41, 8.51], [2.62, 1.39, 7.58], [7.34, 1.65, 7.52], [1.68, 5.09, 1.25], [5.26, 1.17, 3.81], [1.57, 2.63, 2.7], [9.7, 2.85, 4.66], [3.21, 2.22, 5.01], [7.51, 1.27, 2.1], [8.25, 8.12, 5.54], [8.91, 3.72, 6.78], [2.38, 7.59, 1.31], [5.92, 9.55, 4.94], [7.65, 4.01, 3.15], [4.43, 8.88, 0.17], [7.1, 1.78, 10.33], [3.7, 6.7, 8.9], [0.57, 8.96, 7.55], [6.35, 10.17, 9.15], [6.88, 8.0, 10.49], [0.93, 9.84, 1.45], [10.32, 8.13, 2.67], [0.72, 3.27, 7.3], [9.09, 8.09, 9.09], [9.97, 1.34, 8.46], [1.94, 10.54, 4.02], [7.81, 0.72, 5.22], [7.7, 6.85, 2.86], [0.76, 8.59, 4.99], [6.02, 9.71, 2.12], [4.4, 1.52, 9.91], [5.6, 6.62, 4.83], [0.38, 6.42, 6.99], [9.88, 3.06, 1.71], [1.81, 6.63, 3.55], [1.72, 4.63, 5.23], [4.24, 4.28, 0.05], [4.9, 6.83, 1.76], [9.0, 10.16, 0.31], [9.69, 5.84, 4.66], [3.32, 10.14, 1.97], [5.64, 8.44, 7.21], [2.85, 3.79, 8.54], [3.32, 9.41, 8.58], [0.27, 3.6, 9.94], [4.55, 4.78, 3.48], [6.84, 4.47, 5.66], [0.35, 0.61, 5.98], [9.72, 6.28, 0.46], [2.88, 9.82, 6.15]], "Si": [[1.34, 10.05, 5.48], [3.87, 2.68, 0.33], [3.48, 0.04, 7.46]], "Ti": [[6.0, 1.55, 8.82], [0.86, 6.62, 0.29], [8.62, 4.34, 4.78], [6.73, 0.29, 3.64], [4.27, 4.83, 8.85], [9.75, 9.92, 2.07], [8.83, 7.8, 3.81], [1.18, 6.26, 5.23]]}}, "density": {"method": "The volume that VASP's r²SCAN+rVV10 gave after the learned potential's quench.", "known_error": "It was 4% from the measured density (root mean square) in 45 oxide glasses and dense films.", "g_per_cm3": 7.04}, "thermal_conductivity": {"method": "Calculated by the harmonic theory of Allen and Feldman, in r²SCAN+rVV10 without spin, by our plane-wave PAW DFT code. That relaxed the cell's atoms again at its volume, to 0.003 eV/Å, and found its force constants by perturbation theory, at 500 eV and Γ. They were interpolated to 4×4×4 wavevectors, with the long-ranged forces of the Born charges. A mode's diffusivity sums its couplings to the others by the heat flux, and we gave that sum's delta function a Gaussian's standard deviation of 1.2 meV, which is four spacings of the lower half of the modes. The modes have Bose–Einstein statistics, and the structure is frozen at every temperature. Anharmonicity, the long free paths of sound waves, any electrons' heat and a film's interfaces are left out.", "known_error": "It usually reads low, and it failed its check on films. For about 55 bulk oxide glasses at room temperature, it gave a median 0.8 of the measured value, and 0.65 to 1.1 for eight in ten. About a quarter of those were measured as diffusivities, which we multiplied by our own heat capacities. For 19 oxide and nitride films the median was 0.8 too, but that range was 0.5 to 1.6, and it predicted the changes between one laboratory's films no better than assuming none. In–Zn and In–Ga–Zn oxides read 0.45 to 0.75, and no oxide of Hf or Zr could be checked. Other temperatures are nearly unchecked, and the cold values can be much lower still, as Si₃N₄'s was at 100 K.", "cautions": ["Some of these results are doubtful; see the notes after them."], "at_300_k_w_per_m_k": 0.853, "along_x_y_and_z_at_300_k_w_per_m_k": [0.893, 0.759, 0.907], "by_temperature_w_per_m_k": {"100 K": 0.386, "150 K": 0.555, "200 K": 0.685, "250 K": 0.782, "300 K": 0.853, "400 K": 0.944, "500 K": 0.995, "600 K": 1.03}, "notes_on_the_results": {"cautions": ["In this cell, some interpolated modes away from Γ are imaginary, and are left out."]}}, "dielectric_response": {"method": "Perturbation theory in r²SCAN+rVV10 by our DFT code, on a shifted 2×2×2 mesh, with the ions' part from the harmonic modes at Γ. One soft mode can dominate that part in a cell.", "known_error": "These weren't themselves checked against measurements. In 356 oxide cells both constants were a median 2% above those of a method in VASP, whose static constant erred by about 25% against measured oxides. That one was 1.6 to 1.8 times too high for five of nine films with much La or Zr, and only 0.4 to 0.6 of the four highest measured constants, those of Nb₂O₅, SrTa₂O₆, LaLuO₃ and a bismuth borate.", "electronic_dielectric_constant": 4.28, "static_dielectric_constant": 20.1, "mean_born_charges_e": {"Al": 3.12, "Hf": 5.01, "O": -2.37, "Si": 3.67, "Ti": 4.7}}, "run_times": ["r²SCAN+rVV10 relaxation, perturbation theory with a field and Allen–Feldman sums in our DFT code (100 atoms): 664 s on 16 vCPUs (AMD EPYC)."]}